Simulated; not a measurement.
{"title": "A matched pair for the selective deposition of Al₂O₃: AlEt₃, with aniline as the inhibitor, on W(110) and on Si₃N₄", "precursor": "AlEt₃ [triethylaluminium]", "inhibitor": "aniline", "co-reactant": "H₂O [water]", "series": ["Selective deposition: each precursor, after aniline, on two surfaces. The first is bare W(110), and the second is amorphous Si₃N₄ with 4.3 NH₂ and 4.3 NH per nm²"], "method": "Plane-wave PAW DFT, on periodic slabs. Learned potentials quenched any glass and proposed the poses and paths, and r²SCAN+rVV10 refined the lowest, so it gives the structures, bond lengths and charges. The other functionals' energies are single points on those structures, with hybrids only where the slab has a gap. A lower pose or path may exist, and only a few sorts of first reaction were searched. On a layer those were up to three sorts at what is left of the surface, and one attack on the inhibitor.", "known_errors": "Such calculations failed our test of whether they predict a measured selectivity. A kinetic rule, which we fixed beforehand, turned their energies into a call of growth on one surface, on the other, or with no selectivity. It was right for 22 of 50 published cases (44%), where always saying “no selectivity” is right for 25. Of the 25 selective cases it got 6 and had 3 backwards, and it called 9 of the other 25 selective. Where all the functionals agreed it was right for 19 of 38. On 24 further cases it got 11, as does that same guess. This tests the slabs, the energies and that rule together, and says nothing of any one energy's accuracy. The simpler comparisons of rates that are given here weren't tested themselves, and neither they nor the methods' agreement should be read as a forecast of whether or where a film grows. Each surface is one small, ideal patch, which is taken to stay as it is. A rate is that of the most reactive site that was found, however scarce, so a face with few such sites can seem as reactive as one with many. Steps, grain boundaries, dirt, later reactions, the precursor's decomposition in the gas and the growth of nuclei are left out, so a ratio of first steps' rates isn't a film's selectivity. This method's transition states missed our check against measurements: r²SCAN+rVV10 put 18 of 19, mostly of small molecules on silicon and metals, lower against the gas than experiments do, and was off by 0.38 eV on average (76% of their mean size, or 3.7 decades in a rate at 250 °C), and rev-vdW-DF2 by 0.30 eV (59%). A second check judged r²SCAN+rVV10's mean errors by pass marks that we fixed beforehand. Its measurements are mostly of small molecules, and its desorptions mostly of weakly bound ones, near 200 K. The 55 free-energy barriers to desorption from metals were 22% off, mostly too high, which passes, but is no better than guessing one value for all (rev-vdW-DF2 was 30% off, mostly too low, and misses). Without Au and Ag r²SCAN+rVV10's error is 32%, which would miss. The 31 on bare oxides and graphite were 18% off, which passes (rev-vdW-DF2 was 29% off, and misses). The 20 prefactors of desorption were 1.5 decades off, mostly too high, which only just passes, but is no better than guessing one value for all. The 16 free-energy barriers to a first reaction on metals were 26% off, mostly too low, which misses (rev-vdW-DF2 was 26% off, mostly too low, and misses). The 14 free-energy barriers to a layer's decomposition on metals were 51% off, mostly too high, which misses, and is no better than guessing one value for all (rev-vdW-DF2 was 50% off, and misses). The worst was four times too high, in a perfect layer that left its fragments no free site, and 3 more layers gave no value. The 10 chances that a precursor reacts at a collision were 4.2 decades off, too high in 8, which misses, and is no better than guessing one value for all (rev-vdW-DF2 was 4.0 decades off, too high in 8, and misses). About half of those references are our estimates from the dose that saturates a face, whereas the calculation is for its best site. The 12 chances that H₂ or CH₄ reacts at a collision with a metal were 1.6 decades off, too high in 12, which passes (rev-vdW-DF2 was 1.0 decades off, too high in 10, and passes). The 43 full layers' densities were 27% off, which misses. On metals the outcome was right for 42 of 43 molecules that react on heating, and 18 of 27 that leave whole, which misses. Another 5 of its slowest cases hadn't ended. No rate was checked for a precursor of Mo, Ru or Hf, on a native oxide, or for any precursor on a layer. The Si₃N₄ slab isn't in its lowest form. The values here count from the slab as it was prepared, unless they say otherwise.", "definitions": "Energies are electronic ones, in eV, with no zero-point term. A binding energy, a top and a reaction energy count from the surface and the molecule apart, and are negative where they lie lower. A reaction's top is its highest saddle, or what stands in for one, and its products may lie higher still. Its barrier is that top above the whole molecule's bound state, as it's given. No barrier was searched between that state and the gas or a path's start, so the desorption barrier is taken as the binding's size. A reaction's values are those of the site where its path was followed, and its product may lie lower at another. A table of the fastest reaction's rates takes each method's own fastest at each temperature. But on a layer each reaction's way in from the gas was followed too, and gives the top where it's the harder step. A layer's loss counts from the intact layer, with any co-reactant apart. It's that of one of the better-held molecules, so a weaker one may go sooner, and the last ones later. A method that has no value for it is given r²SCAN+rVV10's in the fates. Those and the uptakes are a freshly dosed layer's, before any co-reactant. A star marks what is bound to the surface, and ·H a molecule or ligand that has taken up a hydrogen.", "rates": {"about": "Rates are by transition-state theory, from each named method's energies on r²SCAN+rVV10's structures, with a value for each temperature. The spread is the range of the methods' logarithms. rev-vdW-DF2 and optB88-vdW are close kin, so their agreement shows little. Gases are ideal, with their translation, rigid rotation, symmetry number and spin. Calculated vibrations are r²SCAN+rVV10's harmonic ones, of the whole molecule and of the surface's light atoms that it engages. A small imaginary one counts as real, and any under 50 cm⁻¹ is raised to that. Estimated vibrations come from a rule of ours, which turns a gas's rigid motions into soft vibrations and is fitted to calculated ones, so their prefactors are only typical ones. On 919 calculated states, most of them outside that fit, it misses the free energy's thermal part by 12% on average (about 13-fold in a rate at 280 °C), and by far more with bulky ligands, so it's shifted to match a like calculated state where there is one. For a bulky precursor that is bonded or reacting on an insulator's layer, that shift instead comes from fits of ours to how tightly its structure is held, made on about 4,000 calculated states. With each face left out in turn, they miss those states' thermal part by 5% on average (about threefold in a rate at 250 °C). They're less sure in the most crowded states, and at a top that is no saddle. On a conductor's layer the same fits are used, and are less sure, since they were made on insulators. They're corrected there by half of their mean miss on the clean face, for that precursor or else for others. Every site is taken to cover 0.2 nm², to match the calculated one, to ignore its neighbours and to trap each molecule that strikes it while it's empty. Desorption follows from that by detailed balance. “At once” marks a constant over kT/h, about 10¹³ s⁻¹, where this theory fails and no spread is given. A reaction's rate is how fast an unreacted site is converted for good, if that were its only reaction. A product can fall back until its by-product leaves, or until a further step uses it up, which is assumed to take a second. Only the time that a site spends unreacted is counted, so a rate can exceed that step's. A layer's group that leaves as a molecule counts as lost only once it's in the gas. An H atom that splits off an arriving molecule on a metal is assumed not to return. The rate includes the wait for a molecule, so it can't exceed the collisions, and methods that all reach that limit may still differ on the barrier. Tunnelling, other conformers and a weakly bound molecule's free gliding are left out, so the spread isn't the whole error. These are single steps on an ideal face, and not rates of growth.", "celsius": [150, 250, 350], "pressures_Pa": {"precursor": 10, "inhibitor": 100, "co-reactant": 100}}, "surfaces": {"W(110)": {"is": "bare W(110)", "work_function_eV": {"r²SCAN+rVV10": 4.99}}, "Si₃N₄": {"is": "amorphous Si₃N₄ with 4.3 NH₂ and 4.3 NH per nm²", "note": "This is one patch of 1.2 nm² of one glass, whose sites differ from each other and from other patches'. Its top has tetrahedra that share an edge, which may be unusually reactive.", "slab's_band_edges_from_the_vacuum_eV": {"r²SCAN+rVV10": {"highest_filled": -4.53, "lowest_empty": -0.76}, "HSE06-D3(BJ)": {"highest_filled": -5.15, "lowest_empty": -0.75}}}}, "precursor_on_the_clean_surfaces": {"W(110)": {"cell": "1.13 nm², 64 atoms before the gas, 3×3 k-points and 510 eV", "whole_molecule": {"held_by": "3 bonds between its Al and the face's W and 2 bonds between its C and the face's W", "shortest_distances_Å": {"its Al to the face's W": 2.63, "its C to the face's W": 2.44}, "its_most_stretched_bond": "Al–C, by 10%", "bader_charge_of_the_bound_molecule_e": 0.04, "binding_energy_eV": {"r²SCAN+rVV10": -2.74, "rev-vdW-DF2": -2.25, "optB88-vdW": -2.13, "spread": "0.61 eV (22%)"}, "vibrations": "calculated", "desorption": {"log10_prefactor_per_second_at_250_C": 20.1, "log10_rate_constant_per_second": {"r²SCAN+rVV10": [-12.6, -6.3, -2.1], "rev-vdW-DF2": [-6.8, -1.6, 1.8], "optB88-vdW": [-5.3, -0.4, 2.8], "spread": [7.3, 5.9, 4.9]}}}, "fastest_reaction_by_r²SCAN+rVV10_at_250_C": {"equation": "AlEt₃ → C₆H₁₄Al* + H*, by C–H scission", "doubts": ["Some of these results are doubtful; see the notes after them."], "sort": "scission of one of its C–H bonds", "lengths_at_its_top_Å": {"C–H, parting": 1.61}, "bader_charge_of_the_gas's_atoms_at_its_end_e": -0.88, "barrier_eV": {"r²SCAN+rVV10": 0.36, "rev-vdW-DF2": 0.34, "optB88-vdW": 0.39, "spread": "0.05 eV (14%)"}, "top_eV": {"r²SCAN+rVV10": -2.38, "rev-vdW-DF2": -1.91, "optB88-vdW": -1.74, "spread": "0.64 eV (27%)"}, "reaction_energy_eV": {"r²SCAN+rVV10": -3.72, "rev-vdW-DF2": -3.15, "optB88-vdW": -2.92, "spread": "0.80 eV (22%)"}, "vibrations": "calculated and estimated", "log10_prefactor_per_second_at_250_C": 12.7, "notes_on_the_results": {"doubts": ["Another proposed path, which might be lower, came to nothing in DFT.", "Its reaction energy is that of a lower form of the product, to which no way was calculated."]}}, "log10_rate_of_the_fastest_reaction_per_site_per_second": {"r²SCAN+rVV10": [4.4, 4.3, 4.3], "rev-vdW-DF2": [4.4, 4.3, 4.3], "optB88-vdW": [4.4, 4.3, 4.3], "spread": [0.0, 0.0, 0.0]}, "other_reactions": [{"equation": "AlEt₃ → AlEt₂* + Et*", "doubts": ["Some of these results are doubtful; see the notes after them."], "r²SCAN+rVV10": {"top_eV": -2.72, "reaction_energy_eV": -3.36}, "notes_on_the_results": {"doubts": ["Another proposed path, which might be lower, came to nothing in DFT.", "Its saddle is very loose, or another motion's."]}}]}, "Si₃N₄": {"cell": "1.16 nm², 105 atoms before the gas, 1×1 k-points and 510 eV", "whole_molecule": {"held_by": "1 bond between its Al and the face's N", "shortest_distances_Å": {"its Al to the face's N": 2.02}, "bader_charge_of_the_bound_molecule_e": -0.02, "binding_energy_eV": {"r²SCAN+rVV10": -1.8, "rev-vdW-DF2": -1.62, "optB88-vdW": -1.88, "HSE06-D3(BJ)": -1.95, "ωB97M-V": -1.88, "spread": "0.33 eV (18%)"}, "vibrations": "calculated", "desorption": {"log10_prefactor_per_second_at_250_C": 19.6, "log10_rate_constant_per_second": {"r²SCAN+rVV10": [-0.7, 3.2, 5.8], "rev-vdW-DF2": [1.5, 5.0, 7.3], "optB88-vdW": [-1.5, 2.5, 5.2], "HSE06-D3(BJ)": [-2.4, 1.8, 4.6], "ωB97M-V": [-1.5, 2.5, 5.2], "spread": [3.9, 3.2, 2.7]}}}, "fastest_reaction_by_r²SCAN+rVV10_at_250_C": {"equation": "N–H* + AlEt₃ → N–AlEt₂* + C₂H₆", "sort": "exchange of its Et with the face's N–H", "lengths_at_its_top_Å": {"N–H, parting": 1.27, "Al–C, parting": 2.19, "H–C, forming": 1.46, "Al–N, forming": 1.86}, "barrier_eV": {"r²SCAN+rVV10": 0.95, "rev-vdW-DF2": 0.94, "optB88-vdW": 1.02, "HSE06-D3(BJ)": 1.05, "ωB97M-V": 1.18, "spread": "0.24 eV (25%)"}, "top_eV": {"r²SCAN+rVV10": -0.85, "rev-vdW-DF2": -0.68, "optB88-vdW": -0.85, "HSE06-D3(BJ)": -0.91, "ωB97M-V": -0.7, "spread": "0.23 eV (27%)"}, "reaction_energy_with_the_by_product_in_the_gas_eV": {"r²SCAN+rVV10": -1.66, "rev-vdW-DF2": -1.54, "optB88-vdW": -1.71, "HSE06-D3(BJ)": -1.78, "ωB97M-V": -1.72, "spread": "0.24 eV (14%)"}, "the_same_with_the_product_settled_to_a_lower_form_which_the_rates_do_not_use_eV": {"r²SCAN+rVV10": -2.4, "rev-vdW-DF2": -2.26, "optB88-vdW": -2.43, "HSE06-D3(BJ)": -2.49, "ωB97M-V": -2.41, "spread": "0.23 eV (10%)"}, "desorption_barrier_of_the_by_product_eV": {"r²SCAN+rVV10": 0.25, "rev-vdW-DF2": 0.2, "optB88-vdW": 0.29, "HSE06-D3(BJ)": 0.26, "ωB97M-V": 0.27, "spread": "0.09 eV (36%)"}, "vibrations": "calculated", "log10_prefactor_per_second_at_250_C": 12.3}, "log10_rate_of_the_fastest_reaction_per_site_per_second": {"r²SCAN+rVV10": [2.1, 3.8, 3.7], "rev-vdW-DF2": [2.2, 3.4, 2.4], "optB88-vdW": [1.3, 3.3, 3.7], "HSE06-D3(BJ)": [1.0, 3.1, 3.9], "ωB97M-V": [-0.6, 1.9, 2.5], "spread": [2.8, 1.9, 1.5]}}}, "inhibitor_on_the_clean_surfaces": {"W(110)": {"cell": "1.13 nm², 64 atoms before the gas, 3×3 k-points and 510 eV", "whole_molecule": {"held_by": "10 bonds between its C and the face's W and 1 bond between its N and the face's W", "shortest_distances_Å": {"its C to the face's W": 2.19, "its N to the face's W": 2.28}, "its_most_stretched_bond": "C–C, by 6%", "bader_charge_of_the_bound_molecule_e": -1.12, "binding_energy_eV": {"r²SCAN+rVV10": -3.68, "rev-vdW-DF2": -3.2, "optB88-vdW": -2.91, "spread": "0.77 eV (21%)"}, "vibrations": "calculated", "desorption": {"log10_prefactor_per_second_at_250_C": 19.5, "log10_rate_constant_per_second": {"r²SCAN+rVV10": [-24.6, -16.1, -10.4], "rev-vdW-DF2": [-18.8, -11.5, -6.5], "optB88-vdW": [-15.3, -8.7, -4.2], "spread": [9.3, 7.4, 6.2]}}}, "fastest_reaction_by_r²SCAN+rVV10_at_250_C": {"equation": "aniline → NHPh* + H*, by N–H scission", "doubts": ["Some of these results are doubtful; see the notes after them."], "sort": "scission of its N–H bond", "lengths_at_its_top_Å": {"N–H, parting": 1.38}, "bader_charge_of_the_gas's_atoms_at_its_end_e": -1.82, "barrier_eV": {"r²SCAN+rVV10": 0.92, "rev-vdW-DF2": 0.89, "optB88-vdW": 0.91, "spread": "0.03 eV (3%)"}, "top_eV": {"r²SCAN+rVV10": -2.77, "rev-vdW-DF2": -2.31, "optB88-vdW": -2.0, "spread": "0.77 eV (28%)"}, "vibrations": "calculated", "log10_prefactor_per_second_at_250_C": 13.5, "notes_on_the_results": {"doubts": ["By r²SCAN+rVV10 at 250 °C its H could return within a second, so its rate holds only if that H is carried off.", "Its reaction energy is that of a lower form of the product, to which no way was calculated."]}}, "log10_rate_of_the_fastest_reaction_per_site_per_second": {"r²SCAN+rVV10": [4.4, 5.3, 5.3], "rev-vdW-DF2": [4.8, 5.3, 5.3], "optB88-vdW": [4.5, 5.3, 5.3], "spread": [0.4, 0.0, 0.0]}, "other_reactions": [{"equation": "aniline → C₆H₆N* + H*, by C–H scission", "r²SCAN+rVV10": {"top_eV": -2.75}}]}, "Si₃N₄": {"cell": "1.16 nm², 105 atoms before the gas, 1×1 k-points and 510 eV", "whole_molecule": {"held_by": "1 hydrogen bond between its H and the face's N", "shortest_distances_Å": {"its H to the face's N": 2.11}, "bader_charge_of_the_bound_molecule_e": -0.02, "binding_energy_eV": {"r²SCAN+rVV10": -0.89, "rev-vdW-DF2": -0.82, "optB88-vdW": -0.97, "HSE06-D3(BJ)": -0.98, "ωB97M-V": -0.91, "spread": "0.16 eV (18%)"}, "vibrations": "calculated", "desorption": {"log10_prefactor_per_second_at_250_C": 17.1, "log10_rate_constant_per_second": {"r²SCAN+rVV10": [7.8, 9.6, 10.8], "rev-vdW-DF2": [8.7, 10.3, 11.4], "optB88-vdW": [6.8, 8.8, 10.1], "HSE06-D3(BJ)": [6.8, 8.8, 10.1], "ωB97M-V": [7.6, 9.4, 10.7], "spread": [1.9, 1.5, 1.3]}}}, "fastest_reaction_by_r²SCAN+rVV10_at_250_C": {"equation": "aniline → NHPh* + H*, by N–H scission, opening one of the face's Si–N bonds", "sort": "scission of its N–H bond", "lengths_at_its_top_Å": {"N–H, parting": 1.36, "N–Si, parting": 1.89, "H–N, forming": 1.26, "N–Si, forming": 2.05}, "bader_charge_of_the_gas's_atoms_at_its_end_e": -0.46, "barrier_eV": {"r²SCAN+rVV10": 1.58, "rev-vdW-DF2": 1.53, "optB88-vdW": 1.59, "HSE06-D3(BJ)": 1.59, "ωB97M-V": 1.71, "spread": "0.18 eV (11%)"}, "top_eV": {"r²SCAN+rVV10": 0.69, "rev-vdW-DF2": 0.71, "optB88-vdW": 0.62, "HSE06-D3(BJ)": 0.61, "ωB97M-V": 0.8, "spread": "0.19 eV (28%)"}, "vibrations": "calculated", "log10_prefactor_per_second_at_250_C": 11.9}, "log10_rate_of_the_fastest_reaction_per_site_per_second": {"r²SCAN+rVV10": [-8.0, -6.9, -7.6], "rev-vdW-DF2": [-8.3, -7.6, -8.0], "optB88-vdW": [-7.1, -6.1, -6.9], "HSE06-D3(BJ)": [-7.1, -6.0, -6.8], "ωB97M-V": [-9.3, -7.6, -7.5], "spread": [2.2, 1.6, 1.2]}, "other_reactions": [{"equation": "NH₂* + aniline → NHPh* + NH₃", "r²SCAN+rVV10": {"top_eV": 0.96, "reaction_energy_with_the_by_product_in_the_gas_eV": -0.27}}]}}, "inhibitor_layers": {"W(110)": {"form": "a layer of C₆H₆N from aniline, held by N–W and C–W bonds (aniline → C₆H₆N* + ½ H₂)", "molecules_in_the_cell": 4, "molecules_per_nm2": 2.7, "height_Å": 3.5, "bonds_to_the_face": {"N–W": {"for_each_molecule": 2.0, "mean_Å": 2.21}, "C–W": {"for_each_molecule": 6.0, "mean_Å": 2.4}}, "share_of_the_face_hidden_from_above": 0.9, "widest_opening_from_above_Å": 1.9, "widest_opening_with_one_missing_Å": 4.2, "energy_of_adding_the_first_eV": {"r²SCAN+rVV10": -3.16, "rev-vdW-DF2": -2.84, "optB88-vdW": -2.62, "spread": "0.54 eV (17%)"}, "loss_by_H₂O": {"equation": "C₆H₆N* + H₂O → aniline + OH*", "doubts": ["Some of these results are doubtful; see the notes after them."], "note": "In r²SCAN+rVV10 its top is crossed far faster than this, and the rate is set by the escape of what leaves.", "vibrations": "calculated", "notes_on_the_results": {"doubts": ["The layer is crowded, in that its weakest molecule gains 1.6 eV less than a lone one in r²SCAN+rVV10. Any one molecule's loss can relieve that, so a fast loss may only thin the layer."]}}}, "Si₃N₄": {"no_layer": "No layer was built, since by r²SCAN+rVV10 the whole molecule leaves within a second even at 100 °C, and no reaction that was found would leave a lasting product within an hour at 1 kPa and up to 400 °C."}}, "precursor_on_a_full_layer": {"W(110)": {"cell": "1.48 nm², with 136 atoms in the slab and its layer, 2×2 k-points and a cutoff of 510 eV", "whole_molecule": {"held_by": "bonding of its Al to an inhibitor's N", "shortest_distances_Å": {"its Al to an inhibitor's N": 2.06}, "height_of_its_Al_above_the_undisturbed_layer's_highest_heavy_atom_Å": -0.4, "bader_charge_of_the_bound_molecule_e": 0.0, "binding_energy_eV": {"r²SCAN+rVV10": -1.42, "rev-vdW-DF2": -1.13, "optB88-vdW": -1.38, "spread": "0.29 eV (20%)"}, "vibrations": "estimated", "desorption": {"log10_prefactor_per_second_at_250_C": 20.3, "log10_rate_constant_per_second": {"r²SCAN+rVV10": [4.1, 7.2, 9.3], "rev-vdW-DF2": [7.5, 10.0, 11.6], "optB88-vdW": [4.6, 7.6, 9.6], "spread": [3.4, 2.8, 2.3]}}}, "fastest_reaction_by_r²SCAN+rVV10_at_250_C": {"equation": "[C₆H₅N]H* + AlEt₃ → [C₆H₅N]AlEt₂* + C₂H₆, where the inhibitor's group is in square brackets", "sort": "an attack at the inhibitor's own N–H", "lengths_at_its_top_Å": {"N–H, parting": 1.34, "Al–C, parting": 2.17, "H–C, forming": 1.52, "Al–N, forming": 1.95}, "barrier_eV": {"r²SCAN+rVV10": 1.12, "rev-vdW-DF2": 1.08, "optB88-vdW": 1.15, "spread": "0.07 eV (6%)"}, "top_eV": {"r²SCAN+rVV10": -0.3, "rev-vdW-DF2": -0.05, "optB88-vdW": -0.22, "spread": "0.25 eV (83%)"}, "reaction_energy_with_the_by_product_in_the_gas_eV": {"r²SCAN+rVV10": -1.33, "rev-vdW-DF2": -1.18, "optB88-vdW": -1.33, "spread": "0.15 eV (11%)"}, "desorption_barrier_of_the_by_product_eV": {"r²SCAN+rVV10": 0.4, "rev-vdW-DF2": 0.34, "optB88-vdW": 0.45, "spread": "0.11 eV (27%)"}, "vibrations": "estimated", "log10_prefactor_per_second_at_250_C": 12.5}, "log10_rate_of_the_fastest_reaction_per_site_per_second": {"r²SCAN+rVV10": [0.6, 0.1, -0.5], "rev-vdW-DF2": [-2.0, -2.3, -2.5], "optB88-vdW": [-0.1, -0.7, -1.1], "spread": [2.6, 2.4, 2.0]}, "other_reactions": [{"equation": "AlEt₃ → AlEt₂* + Et*", "doubts": ["Some of these results are doubtful; see the notes after them."], "r²SCAN+rVV10": {"top_eV": 0.91, "reaction_energy_eV": 0.17}, "notes_on_the_results": {"doubts": ["At 250 °C its product mostly falls back.", "Its saddle wasn't followed down to the reactants and the products."]}}, {"equation": "AlEt₃ → C₆H₁₄Al* + H*, by C–H scission", "doubts": ["Some of these results are doubtful; see the notes after them."], "r²SCAN+rVV10": {"top_eV": 0.22, "reaction_energy_eV": -0.96}, "notes_on_the_results": {"doubts": ["Its saddle wasn't followed down to the reactants and the products.", "The search moved inhibitors by up to 1.7 Å across the face, and the energies include that. No barrier to those moves was calculated, so the layer may block more than this shows."]}}]}}, "precursor_on_a_layer_with_one_molecule_missing": {"W(110)": {"cell": "1.48 nm², with 123 atoms in the slab and its layer, 2×2 k-points and a cutoff of 510 eV", "not_searched": ["No further reaction was searched, since in the learned potential the precursor reacts freely with the face itself."], "whole_molecule": {"held_by": "bonding of its Al to the face's W and bonding of its C to the face's W", "shortest_distances_Å": {"its Al to the face's W": 2.79}, "height_of_its_Al_above_the_undisturbed_layer's_highest_heavy_atom_Å": -0.1, "binding_energy_eV": {"r²SCAN+rVV10": -2.11, "rev-vdW-DF2": -1.71, "optB88-vdW": -1.74, "spread": "0.40 eV (19%)"}, "vibrations": "estimated", "desorption": {"log10_prefactor_per_second_at_250_C": 21.4, "log10_rate_constant_per_second": {"r²SCAN+rVV10": [-2.9, 1.7, 4.9], "rev-vdW-DF2": [1.8, 5.6, 8.1], "optB88-vdW": [1.5, 5.4, 7.9], "spread": [4.7, 3.9, 3.2]}}}, "fastest_reaction_by_r²SCAN+rVV10_at_250_C": {"equation": "AlEt₃ → AlEt₂* + Et*", "doubts": ["Some of these results are doubtful; see the notes after them."], "sort": "scission of its Al–Et bond", "lengths_at_its_top_Å": {"Al–C, parting": 2.41}, "barrier_eV": {"r²SCAN+rVV10": 0.37, "rev-vdW-DF2": 0.32, "optB88-vdW": 0.33, "spread": "0.05 eV (14%)"}, "top_eV": {"r²SCAN+rVV10": -1.74, "rev-vdW-DF2": -1.39, "optB88-vdW": -1.4, "spread": "0.35 eV (20%)"}, "reaction_energy_eV": {"r²SCAN+rVV10": -2.24, "rev-vdW-DF2": -1.87, "optB88-vdW": -1.86, "spread": "0.38 eV (17%)"}, "vibrations": "estimated", "log10_prefactor_per_second_at_250_C": 12.6, "notes_on_the_results": {"doubts": ["By r²SCAN+rVV10 at 250 °C its product mostly falls back, so its rate rests on the assumed further step, and would be higher if that is quicker, as when its parts move apart on the metal or one of them desorbs."]}}, "log10_rate_of_the_fastest_reaction_per_site_per_second": {"r²SCAN+rVV10": [2.1, 1.7, 0.8], "rev-vdW-DF2": [2.3, 0.7, -2.1], "optB88-vdW": [1.9, 0.6, -2.2], "spread": [0.4, 1.1, 3.0]}}}, "comparison": {"about": "These are calculated steps on ideal slabs, and no forecast of whether or where a film grows, even where the methods agree. A rule that we built on such steps called 22 of 50 published cases of selective deposition rightly (44%), where always saying “no selectivity” gets 25. What follows comes from the same states as the rates above. The precursor's uptake is how often an empty site gains it for at least a second. Where the bound molecule stays that long, every collision is assumed to count, less any that a calculated saddle before that state turns back. Otherwise it's the collisions times the chance of its likeliest reaction that leaves its central atom there. It has a range where a product can fall back or carry that atom off, or where the whole molecule, if it ignored its neighbours, would fill most sites but leaves within a second, as the further step that uses that state up takes a second or no time. Where r²SCAN+rVV10 has a by-product leave within that second, its calculated exit is the further step, and gives no range. By our own criterion the inhibitor stays where a lone molecule takes the layer's form within 100 s at 100 Pa, and then can't return to the gas within a second. A form that loses an H to a metal, or an acidic one to a bare metallic nitride's N or a metal's adsorbed O (whose hop to the metal is assumed), stays instead unless it's over 0.2 eV uphill in free energy, with that H adsorbed or gone as H₂ at 0.1 Pa, and always where we lack the H's energy. The layer is then taken to be complete, unless heat removes one of its molecules, or takes one over the top of a scission on a metal (other than a β hydrogen's), within a second, which may only thin it, and the precursor then has no rate. Nor has it where a form that wouldn't last crosses such a top, or loses one of two fragments other than H, sooner than it returns to the gas. Otherwise, where no form stays the surface is taken to be clean, though a few molecules may still break there, and where only another form does, whose layer wasn't calculated, the precursor has no rate. A layer is full by our own cut-off on what a further molecule gains, and a missing molecule's site is as it was before the inhibitor came. Further bonds, cross-links and reactions of a molecule's leftover ligands are left out, and only a few sorts of loss were searched. A form that has given off a by-product is assumed not to return, though on a hydroxylated oxide it might, by taking a neighbouring OH's proton.", "the_inhibitor's_fate": {"W(110)": {"note": "These leave out its decomposition, which has no calculated rate.", "r²SCAN+rVV10": ["stays unless it decomposes", "stays unless it decomposes", "stays unless it decomposes"], "rev-vdW-DF2": ["stays unless it decomposes", "stays unless it decomposes", "stays unless it decomposes"], "optB88-vdW": ["stays unless it decomposes", "stays unless it decomposes", "stays unless it decomposes"]}, "Si₃N₄": {"r²SCAN+rVV10": ["reacts too slowly to stay", "reacts too slowly to stay", "reacts too slowly to stay"], "rev-vdW-DF2": ["reacts too slowly to stay", "reacts too slowly to stay", "reacts too slowly to stay"], "optB88-vdW": ["reacts too slowly to stay", "reacts too slowly to stay", "reacts too slowly to stay"], "HSE06-D3(BJ)": ["reacts too slowly to stay", "reacts too slowly to stay", "reacts too slowly to stay"], "ωB97M-V": ["reacts too slowly to stay", "reacts too slowly to stay", "reacts too slowly to stay"]}}, "log10_of_the_precursor's_uptake_on_W(110)_over_that_on_Si₃N₄": {"without the inhibitor": {"r²SCAN+rVV10": [0.0, 0.1, 0.6], "rev-vdW-DF2": [0.1, 0.9, 1.8], "optB88-vdW": [0.0, 0.1, 0.6], "spread": [0.1, 0.8, 1.2]}}, "at_250_C": {"the inhibitor": "By r²SCAN+rVV10, on W(110) the inhibitor stays unless it decomposes, and on Si₃N₄ it reacts too slowly to stay. On W(110) no rate is given for the layer's loss by heat.", "without the inhibitor": "By r²SCAN+rVV10, on W(110) the precursor binds by 2.7 eV and stays, and is assumed to be taken up at every collision, which is an upper limit, as any barrier on its way in is left out. On Si₃N₄ the precursor is taken up by reacting (N–H* + AlEt₃ → N–AlEt₂* + C₂H₆), at about 10^4 s⁻¹. Its calculated uptake is within tenfold on the two by all 3 methods. It's over 1 s⁻¹ on both by all 3 methods."}}, "run_times": {"about": "Measured hours of all the calculations that this pair draws on, most of which other records share. A card is a GPU.", "programs": ["dft", "dft", "PET-MAD-S 1.6.0", "simple-dftd3 1.7"], "r²SCAN+rVV10": {"core_hours": 1247.41}, "rev-vdW-DF2": {"core_hours": 163.73}, "optB88-vdW": {"core_hours": 138.72}, "HSE06-D3(BJ)": {"core_hours": 4.68, "card_hours": 0.05}, "ωB97M-V": {"core_hours": 17.72, "card_hours": 0.08}, "searches, and other runs": {"core_hours": 411.81, "card_hours": 0.21}}}